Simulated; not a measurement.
{"step": "TiF* → Ti* + F*", "face": "C49-TiSi₂(021)", "about": "Part of a network of reactions for the thermal atomic layer deposition of TiSi2 on itself. The slab was cut from the crystal at rev-vdW-DF2's lattice (a = 3.537, b = 13.585, c = 3.572 Å), and is 8.6 Å thick, with its lowest 56% of atoms held and Si outermost. In rev-vdW-DF2 it had the lowest surface energy, by only 0.1%, of 34 endings of 9 low-index faces that aren't polar, each in its smallest cell, at chemical potentials midway between those of the film's equilibria with its two neighbouring solids. In rev-vdW-DF2's tests of this slab with Cl, CO and an adatom, a finer k-mesh than the energies' moved an energy of adsorption by up to 0.010 eV (0.7%), a wider cell (where the site was the same) by 0.01 eV (0.8%), and more held layers by 0.04 eV (3.3%), where the percentages are of those energies' mean size. By rev-vdW-DF2's static energies this ending would take up more Si even at the film's Si-poor limit, so a lone fragment here binds to a face that would probably be partly covered. The solid TiSi2 of a cycle's reactions is the usual form, against which this one's static energy is -0.015 eV an atom in rev-vdW-DF2. The film is taken to be this form of the crystal, though it may grow in another, or be amorphous.", "method": "Plane-wave PAW DFT in our DFT code. rev-vdW-DF2 made the structures and vibrations, from starts that learned potentials proposed, and r²SCAN+rVV10, optB88-vdW and RPBE are single points on those structures. optB88-vdW is close kin to rev-vdW-DF2, so their agreement shows little, and RPBE has no dispersion, so it binds large fragments too weakly. A star marks what is adsorbed. Each fragment is alone in its cell on a clean face, where a film that grows is crowded and rough. Energies are electronic, with no zero-point energy unless they say so. The slab is Ti30Si60, with its lowest 50 atoms held, in a cell of 1.36 nm² by 25 Å, with a dipole correction. Its k-mesh is 2×2 shifted for structures and 3×3 for energies, which are extrapolated from a Gaussian smearing of 0.2 eV. Each energy had a search for lower electronic states. rev-vdW-DF2's also tested for a magnet, and the other methods have spin only where it found one. Wavenumbers are with the slab held still, so by the reduced mass the stretch of a bond to one of its atoms is too low, by up to about half where that atom is much the lighter. Reactants and products are each at their lowest found, and apart, from runs that aren't among those timed here. Atoms count as bonded within 1.22 times the sum of their covalent radii plus 0.1 Å, and hollows of different stacking aren't told apart.", "search": "The learned potential PET-MAD began 18 scans and 40 guesses with the bonds half made, and refined the lowest, which it also tried at 24 other places. Another learned potential climbed from 32 copies of the lowest tops. DFT tried 2 of the lowest paths, and a lower one may exist. Moves between sites and conformers are taken to be faster than the step. One calculator jumped between all these structures, which is the likely cause of any warning on its trajectory's energy.", "known_errors": ["Against 15 barriers of small molecules on Ru, Rh, Ir and NiAl, derived from measurements (three are those of functionals that match molecular beams, one of them RPBE), the mean absolute error was 0.41 eV (46% of the mean size) in rev-vdW-DF2, 0.50 (55%) in r²SCAN+rVV10, 0.35 (39%) in optB88-vdW and 0.16 (18%) in RPBE. On average rev-vdW-DF2 put the 7 from the gas 0.56 eV (77%) too low, the 5 splittings on the surface 0.29 eV (31%) too low and the 3 recombinations 0.28 eV (22%) too high. In rev-vdW-DF2, 29 differences between them of over 0.2 eV (0.87 on average) were 58% off, and 86% had the right sign. So rev-vdW-DF2 missed our pass mark (0.2 eV and 25%, with differences under 50% off and 85% right in sign). RPBE met it. Trends between faces are barely tested. No measured case had a halogen, a precursor or a large ligand, or was on Mo or a silicide.", "In all 26 whole reactions that were checked against tabulated enthalpies (of metal halides, carbonyls and RuO₄), all four methods put the way from the gaseous precursor to the film too far uphill, by a mean 1.6 to 1.9 eV a molecule (47% to 57% of the mean size). Their spread doesn't show this error, and how it's shared among the steps is unknown.", "A random 162 steps were searched again on PET-MAD alone, about three times as hard and from another seed. In rev-vdW-DF2 its top was over 0.1 eV lower (about 14% of a typical barrier) in 24, and that much higher in 11. Only 10 of the lower ones were converged saddles that lead to the products, and those were at most 0.5 eV lower.", "As a test of the program alone, VASP made r²SCAN+rVV10 single points on the same structures for 1099 steps of smaller fragments without spin. Its barriers differed from our DFT code's by a mean 0.004 eV (0.6% of their mean size), and by at most 0.03."], "outcome": "The top is a saddle that was converged on DFT's forces, with a negative curvature along its mode. DFT relaxations from its two sides gave the structures before and after it. Those could stop at 0.05 eV/Å, so either may be a shelf and no true minimum.", "top_above_the_reactants_eV": {"rev-vdW-DF2": 1.04, "r²SCAN+rVV10": 1.05, "optB88-vdW": 1.05, "RPBE": 1.04, "range": "0.01 eV, 1% of their mean size (0.01 eV without RPBE)"}, "reaction_energy_eV": {"rev-vdW-DF2": 0.89, "r²SCAN+rVV10": 0.84, "optB88-vdW": 0.91, "RPBE": 1.05, "range": "0.21 eV, 23% of their mean size (0.07 eV without RPBE)", "signs": "agree"}, "rates": {"about": "By transition-state theory, at kT/h over the highest in free energy of the top and the two sides, with no tunnelling, diffusion or count of equivalent paths. Where two fragments meet, a constant is per site, and is to be multiplied by both coverages. The adsorbate's atoms vibrate harmonically on a rigid slab, with imaginary modes and those under 50 cm⁻¹ raised to that, which understates the entropy of what is loosely bound.", "°C": [200, 300, 400], "forward": {"rev-vdW-DF2_zero_point_change_to_the_top_eV": -0.01, "rev-vdW-DF2_prefactor_over_the_top_at_300_°C_per_s": "1.5e+12", "log10_rate_constant_per_s": {"rev-vdW-DF2": [1.2, 3.1, 4.5], "r²SCAN+rVV10": [1.1, 3.0, 4.4], "optB88-vdW": [1.1, 3.1, 4.4], "RPBE": [1.2, 3.1, 4.5], "range": [0.1, 0.1, 0.1], "range_without_RPBE": [0.1, 0.1, 0.1]}}, "backward": {"rev-vdW-DF2_zero_point_change_to_the_top_eV": -0.01, "rev-vdW-DF2_prefactor_over_the_top_at_300_°C_per_s": "5.5e+12", "log10_rate_constant_per_s": {"rev-vdW-DF2": [11.3, 11.5, 11.7], "r²SCAN+rVV10": [10.6, 11.0, 11.3], "optB88-vdW": [11.4, 11.6, 11.8], "RPBE": [13.0, 13.0, 13.0], "range": [2.4, 2.0, 1.7], "range_without_RPBE": [0.8, 0.6, 0.5]}}}, "in_rev-vdW-DF2": {"apart": {"TiF*": "Ti to 4 Si and 2 Ti", "Ti*": "Ti to 4 Si and 2 Ti", "F*": "F to 1 Si and 1 Ti"}, "along_the_path": {"before": {"eV_against_the_top_on_the_structures_mesh": -1.03, "parting_Ti1–F2_Å": 1.79, "bonded": "Ti to 4 Si and 2 Ti"}, "top": {"eV_against_the_top_on_the_structures_mesh": 0.0, "parting_Ti1–F2_Å": 2.92, "bonded": "Ti to 4 Si and 2 Ti; F to 1 Si"}, "after": {"eV_against_the_top_on_the_structures_mesh": -0.03, "parting_Ti1–F2_Å": 3.56, "bonded": "Ti to 4 Si and 2 Ti; F to 1 Si"}}, "at_the_top": {"bonds_to_the_slab_Å": {"Ti1–Si(s)": [2.48, 2.48, 2.56, 2.78], "Ti1–Ti(s)": [2.78, 2.78], "F2–Si(s)": [1.68]}, "bader_charge_e": 0.1, "bader_charges_e": {"Ti1": 0.99, "F2": -0.88}, "work_function_eV": {"clean": 4.95, "with_it": 4.75}, "d_band_centre_of_the_bonded_atoms_when_clean_eV": 1.01, "largest_move_of_a_slab_atom_Å": 0.24, "wavenumbers_cm-1": "81i 118 184 229 231 525", "structure_Å": "Ti1 0.00 0.00 0.58; F2 1.73 1.99 1.82; Si(s) -0.35 -0.40 -1.92; Ti(s) -0.51 2.14 -1.11; Ti(s) 2.19 -0.21 -1.11; Si(s) -2.33 0.19 -0.25; Si(s) 0.52 -2.28 -0.25; Si(s) 1.80 2.08 0.15"}}, "run_times": ["a search for a fragment's poses with the learned potential PET-MAD (92 atoms): 172 s on 16 vCPUs (AMD EPYC).", "a search for a step's saddles with the learned potential PET-MAD (92 atoms): 1,331 s on 16 vCPUs (Intel Xeon).", "rev-vdW-DF2 search for a saddle and its ends in our DFT code, with the learned potential PET-MAD choosing the steps (92 atoms): 683 s on 16 vCPUs (AMD EPYC).", "rev-vdW-DF2 relaxation of a slab in our DFT code (90 atoms): 52 s on 16 vCPUs (Intel Xeon).", "rev-vdW-DF2 single point on a slab in our DFT code, with a search for lower electronic states, 3 runs (90 to 92 atoms): 31 to 837 s each on 16 vCPUs (AMD EPYC, Intel Xeon).", "r²SCAN+rVV10 single point on a slab in our DFT code, with a search for lower electronic states, 2 runs (90 to 92 atoms): 119 to 176 s each on 16 vCPUs (AMD EPYC).", "optB88-vdW single point on a slab in our DFT code, with a search for lower electronic states, 2 runs (90 to 92 atoms): 33 to 97 s each on 16 vCPUs (AMD EPYC, Intel Xeon).", "RPBE single point on a slab in our DFT code, with a search for lower electronic states, 2 runs (90 to 92 atoms): 44 to 57 s each on 16 vCPUs (AMD EPYC).", "searches for saddles and their ends with a learned potential, and not DFT (92 atoms): 21 s on one shared H100.", "rev-vdW-DF2 force constants of an adsorbate by finite differences in our DFT code (92 atoms): 206 s on 16 vCPUs (AMD EPYC)."]}